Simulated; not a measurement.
{"series": "Knocking atoms off bare hexagonal La₂O₃(0001), along the normal", "what_changes": "the kicked atoms", "about": "These values are gathered from the members' own records, and the series may have further members that aren't given here. A pair of members is compared in the methods that have both. The methods disagree on it if two put it in opposite orders, each by more than any stated margin, and it's otherwise too close to tell if one is within that margin. Signs are counted likewise. A percentage is null where the mean size is within the margin. Agreement between methods doesn't show that they're right.", "quantities": [{"quantity": "the frozen removal energy, in eV", "methods_and_checks": ["In VASP, on few k-points. The energy to take the kicked atoms far away with every atom frozen, theirs and the slab's, as single points on the r²SCAN structure. The slab and the free atoms are each neutral, and each the lowest that a few starting spins led to. The other methods start from r²SCAN's electronic states, and only rVV10 has long-range dispersion. Nothing relaxes, so it's more than a desorption energy. It can't be measured."], "members": [{"member": "La from atom 72, with 6 bonds to O", "r²SCAN": 17.92, "r²SCAN+rVV10": 18.28, "PBEsol": 18.41, "RPBE": 16.24, "HSE06": 17.97}, {"member": "O from atom 81, with 3 bonds to La", "note": "Its own record lists doubts.", "r²SCAN": 9.69, "r²SCAN+rVV10": 9.95, "PBEsol": 10.26, "RPBE": 9.39, "HSE06": 9.52}], "agreement": {"margin": 0.1, "all methods": {"on_each_member's_sign": {"agree": 2, "disagree": 0}, "on_each_pair's_order": {"agree": 1, "disagree": 0}}, "r²SCAN+rVV10 against r²SCAN": {"on_each_member's_sign": {"agree": 2, "disagree": 0}, "on_each_pair's_order": {"agree": 1, "disagree": 0}, "mean_difference": 0.31, "mean_absolute_difference_as_percent_of_the_mean_size": 2.2, "mean_absolute_difference_in_changes_between_members_as_percent_of_their_mean_size": 1.2}, "PBEsol against r²SCAN": {"on_each_member's_sign": {"agree": 2, "disagree": 0}, "on_each_pair's_order": {"agree": 1, "disagree": 0}, "mean_difference": 0.53, "mean_absolute_difference_as_percent_of_the_mean_size": 3.8, "mean_absolute_difference_in_changes_between_members_as_percent_of_their_mean_size": 1.0}, "RPBE against r²SCAN": {"on_each_member's_sign": {"agree": 2, "disagree": 0}, "on_each_pair's_order": {"agree": 1, "disagree": 0}, "mean_difference": -0.99, "mean_absolute_difference_as_percent_of_the_mean_size": 7.2, "mean_absolute_difference_in_changes_between_members_as_percent_of_their_mean_size": 16.8}, "HSE06 against r²SCAN": {"on_each_member's_sign": {"agree": 2, "disagree": 0}, "on_each_pair's_order": {"agree": 1, "disagree": 0}, "mean_difference": -0.06, "mean_absolute_difference_as_percent_of_the_mean_size": 0.8, "mean_absolute_difference_in_changes_between_members_as_percent_of_their_mean_size": 2.7}}}]}